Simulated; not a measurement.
{"formula": "YAu6Ga2", "space_group": "C2/m", "property": "optical response and colour of a metal", "method": {"name": "r²SCAN", "program": "dft", "known_error": "In our tests on 21 metals, its reflectance near 633 nm missed the measured one by 4 percentage points in the median, but by 19 to 28 in copper, TiN and AuAl₂, and in an earlier test by 38 in VN."}, "notes": ["The spectrum is that of independent particles, without local fields or spin–orbit coupling. The free electrons' damping isn't calculated, but taken as 0.1 eV. The transitions between bands are smeared by 0.1 eV, and their lifetimes, which would smooth peaks and dips, are left out.", "A reflectance is a flat surface's at normal incidence, and the colour is that of its mirror reflection in daylight. They and ε are means over polarisations. The film is free-standing and has that mean ε, and the sunlight is AM1.5G. The sphere is far smaller than the wavelength, and a value for a range is a mean over photon energy.", "r²SCAN puts the filled d bands of Au too high, so any transitions from them begin too low, in a true metal by some tenths of an eV.", "The lowest plasmon is taken as the first energy at which ε₁ rises through zero with an ε₂ under 2, or under 5 if that zero is sharp. The strongest peak of energy loss can lie far higher. Over 8 eV ε₁ often grazes zero, so the plasmon can be many eV wide, and another zero could have counted. Its energy hasn't been tested against measurement."], "values": {"unscreened_plasma_energy_of_free_electrons_eV": 5.51, "least_unscreened_plasma_energy_over_polarisations_eV": 5.12, "polarisation_of_plasmon_and_onset": "in the direction in which the crystal conducts best", "lowest_plasmon_eV": 10.51, "interband_onset_eV": null, "reflectance_percent": {"450 nm": 61, "550 nm": 66, "633 nm": 69, "650 nm": 69}, "permittivity_at_633_nm": {"ε1": -13, "ε2": 19}, "interband_ε2": {"0.5 eV": 104, "0.75 eV": 51, "1 eV": 45, "1.25 eV": 37, "1.5 eV": 27, "2 eV": 18, "3 eV": 9.8, "5 eV": 6.1}, "plasmonic_quality_−ε1/ε2_at_633_nm": 0.67, "colour_CIELAB": {"L*": 85, "a*": 0, "b*": 5, "C*": 5}, "sunlight_absorbed_by_an_opaque_piece_percent": 29, "daylight_through_a_10_nm_film_percent": 24, "width_of_hyperbolic_range_eV": 0.0, "absorption_of_a_small_sphere_in_water_um2_per_um3": {"400 to 700 nm": 18, "700 to 1350 nm": 3.6}, "mean_interband_ε2_from_800_to_2500_nm": 47}, "structure": {"cell": {"a": 10.017, "b": 6.341, "c": 5.469, "beta": 96.22}, "sites": [["Y", "2a", 0, 0, 0], ["Au", "4h", 0, 0.2294, 0.5], ["Au", "8j", 0.2296, 0.2693, 0.2484], ["Ga", "4i", 0.4077, 0, 0.1388]], "relaxed_in": "r²SCAN", "starting_structure": "a calculated one from the Alexandria database"}, "ground_state": {"method": "r²SCAN", "program": "dft", "energy_above_hull_meV_per_atom": 84, "magnetic_order": "none"}, "notes_on_the_results": {"notes": ["The free electrons' plasma energy is 5.51 eV (6.0 perpendicular to the bc plane, 5.4 along b and 5.1 along c). The plasmon is given for light polarised in the direction in which the crystal conducts best. With the transitions between bands, the lowest plasmon lies at 10.51 eV, where that polarisation's ε₁ rises through zero and ε₂, with the free electrons' part, is 1.7.", "For light polarised in the direction in which the crystal conducts best, the ε₂ of the transitions between bands is already over 1 at 0.3 eV, the lowest energy that is looked at, so no onset is given. A clear window, in which it stays under 1 just above the plasmon, is looked for only where the plasmon lies under 5 eV.", "At 633 nm, depending on the polarisation, the reflectance runs from 64 to 73%, a contrast of 10 points by the unrounded values.", "The absorption of a small sphere of it in water has no strong, clear peak between 0.5 and 5 eV, but rises to 81 μm² per μm³ by 5 eV. The sphere's plasmon needs ε₁ near −3.5 and a small ε₂."]}, "run_times": {"this_property": ["r²SCAN single point with independent-particle optics (9 atoms, 360 k-points, 180-point k-mesh for the optics, 134 bands, k·p interpolation between the k-points): 93 s on 4 vCPUs (Intel Xeon)."]}}